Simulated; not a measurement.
{"formula": "Na2ScPuO6", "space_group": "R-3", "property": "altermagnetism and spin splitting", "method": {"name": "r²SCAN+U (U = 1 eV on Pu)", "program": "dft", "known_error": "Its classing of a given order agreed with a second analysis for all 137 antiferromagnets in our tests, so it is as sure as the calculated order and structure."}, "notes": ["The values leave out spin–orbit coupling.", "The remaining notes are on the crystal's structure and ground state.", "The moments on plutonium are the spins alone, without the orbital moment, which opposes the spin and is usually as large or larger. The real moments on plutonium, and their order, may be quite different, or they may vanish.", "With spin–orbit coupling a gap in r²SCAN+U is usually too narrow, so it needn't be nearer the real one than the gap without.", "r²SCAN+U can choose the wrong magnetic order, or give one to a crystal that really has none."], "structure": {"cell": {"a": 5.623, "c": 13.896}, "sites": [["Na", "6c", 0, 0, 0.2533], ["Sc", "3a", 0, 0, 0], ["Pu", "3b", 0, 0, 0.5], ["O", "18f", 0.0105, 0.424, 0.2488]], "relaxed_in": "r²SCAN+U (U = 1 eV on Pu)", "starting_structure": "a calculated one from the Alexandria database"}, "values": {"is_altermagnet": false, "largest_spin_moment_within_a_sphere_μB": 1.23}, "ground_state": {"method": "r²SCAN+U", "program": "dft", "energy_above_hull_meV_per_atom": 50, "magnetic_order": "antiferromagnetic"}, "notes_on_the_results": {"notes": ["In the calculated order, spins are opposed in 2/3 of the Pu–Pu pairs at 5.62 Å and in 1/3 at 5.66 Å. The real crystal's pattern can be another.", "It isn't an altermagnet, since a translation takes one spin's atoms to the other's, which makes the two spins' bands the same at every k-point. None of the orders that were searched is one."]}}